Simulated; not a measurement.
{"formula": "BaLaFeTiO6", "space_group": "F-43m", "property": "infrared spectrum", "method": {"name": "r²SCAN+U (U = 2.5 eV on Fe and 1.4 eV on Ti), from the harmonic vibrations at Γ and the Born charges, with those charges from Berry phases, and with the electronic permittivity in HSE06", "program": "dft", "known_error": "In our tests of r²SCAN on 200 measured infrared and Raman lines of 41 crystals, half of the frequencies were within 1.6% and nine in ten within 7%, soft ones worst, but no intensity was compared with a measurement; none of those tests was on a magnet."}, "notes": ["In our tests HSE06's electronic permittivity was 5% below the measured one in MnO, and 7 to 25% below PBEsol+U's in four oxides.", "By symmetry, the optical modes are A1 + E, seen in Raman spectra alone; 6T2, seen in both Raman and infrared spectra; and 2T1, seen in neither.", "Only a few kinds of bond are examined in naming a mode's motion, so it may also stretch others.", "The magnetic order has less symmetry than the atoms, and the modes are averaged over its domains, so any splitting that it causes is left out.", "The lines are at their harmonic, transverse frequencies, and a negative one is imaginary. Stability away from Γ wasn't calculated. Intensities are areas, averaged over directions and for a mole of the formula as it's written. A relative one has the largest as 100, and is null where symmetry forbids the line. Only the main shares of the kinetic energy are given.", "The remaining notes are on the crystal's structure and ground state.", "In our tests on oxides, the gap in r²SCAN with a U missed measured ones by 0.5 eV on average, and was about as often too wide as too narrow.", "r²SCAN+U can choose the wrong magnetic order, or give one to a crystal that really has none."], "structure": {"cell": {"a": 7.931}, "sites": [["Ba", "4a", 0, 0, 0], ["La", "4b", 0.5, 0.5, 0.5], ["Fe", "4c", 0.25, 0.25, 0.25], ["Ti", "4d", 0.75, 0.75, 0.75], ["O", "24g", 0.5034, 0.25, 0.25]], "relaxed_in": "r²SCAN+U (U = 2.5 eV on Fe and 1.4 eV on Ti)", "starting_structure": "a calculated one from the Materials Project"}, "values": {"infrared_active_lines": 6, "strongest_line_cm-1": null, "as_calculated_for_the_unstable_structure": {"strongest_line_cm-1": 226, "its_intensity_km_per_mol": 6828, "total_intensity_km_per_mol": 15090, "highest_polar_longitudinal_frequency_cm-1": 713, "lines": [{"frequency_cm-1": -169, "symmetry": "T1", "relative_intensity": null, "raman_active": false, "kinetic_energy": "O 100%"}, {"frequency_cm-1": -65, "symmetry": "T2", "relative_intensity": 52, "raman_active": true, "kinetic_energy": "La 58%, O 37%"}, {"frequency_cm-1": 160, "symmetry": "T2", "relative_intensity": 13, "raman_active": true, "kinetic_energy": "Ba 69%, O 18%"}, {"frequency_cm-1": 226, "symmetry": "T2", "relative_intensity": 100, "raman_active": true, "kinetic_energy": "Fe 51%, O 26%, Ti 17%"}, {"frequency_cm-1": 269, "symmetry": "T1", "relative_intensity": null, "raman_active": false, "kinetic_energy": "O 100%"}, {"frequency_cm-1": 373, "symmetry": "T2", "relative_intensity": 10, "raman_active": true, "kinetic_energy": "Ti 67%, Fe 31%"}, {"frequency_cm-1": 415, "symmetry": "T2", "relative_intensity": 4, "raman_active": true, "kinetic_energy": "O 99%"}, {"frequency_cm-1": 478, "symmetry": "E", "relative_intensity": null, "raman_active": true, "kinetic_energy": "O 100%", "motion": "stretches Fe–O and Ti–O"}, {"frequency_cm-1": 537, "symmetry": "T2", "relative_intensity": 41, "raman_active": true, "kinetic_energy": "O 99%", "motion": "stretches Ti–O and Fe–O"}, {"frequency_cm-1": 777, "symmetry": "A1", "relative_intensity": null, "raman_active": true, "kinetic_energy": "O 100%", "motion": "stretches Fe–O and Ti–O"}]}}, "ground_state": {"method": "r²SCAN+U", "program": "dft", "energy_above_hull_meV_per_atom": 51, "magnetic_order": "antiferromagnetic"}, "notes_on_the_results": {"notes": ["No line or strength counts as a value, since the structure is unstable.", "The Born charges, as means over directions and each element's atoms, are 2.75 for Ba, 4.48 for La, 4.56 for Fe, 6.18 for Ti and −3.00 for O. A line's dipole needn't follow from the mean Born charges, since their principal values run from −4.49 to −2.08 for O.", "An imaginary frequency means that in r²SCAN+U the crystal would distort along that vibration. Moving the atoms along the vibration at 169i cm⁻¹ would lower the space group to I-4, R3 or Cm, or further, depending on how its components are combined."]}, "run_times": {"this_property": ["r²SCAN+U finite-difference Γ-point phonons with their ground state (20 atoms, 64 k-points, spin-polarised): 8.3 min on 16 vCPUs (Intel Xeon).", "r²SCAN+U single point with Berry-phase polarisation, 17 runs (20 atoms, 5×5×5 k-mesh, spin-polarised): 29 to 91 s each on 16 vCPUs (Intel Xeon), summing to 14 min.", "HSE06 single point (20 atoms, 25 k-points, spin-polarised): 46 s on 16 vCPUs (Intel Xeon).", "HSE06 DFPT permittivity and Born charges with their ground state (20 atoms, 25 k-points, further k-points of its own for the field's response, spin-polarised): 5.0 min on 32 vCPUs (Intel Xeon).", "Together these used 8.8 vCPU-hours."]}}